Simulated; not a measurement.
{"formula": "Na2NiGaF7", "space_group": "Imma", "property": "magnetic ground state among collinear orders", "method": {"name": "r²SCAN+U (U = 2.4 eV on Ni)", "program": "dft", "known_error": "On oxides and halides with a U in our tests, it told rightly whether a magnet has a net moment or is an antiferromagnet in 158 of 184, missed measured ordered moments by 0.3 μB on average, and gave an order to 10 of 11 that really have none. Its competing phases and elements may have used one too. Put on one zero, their energies agreed within 0.13 meV per atom in nine of ten, but about one magnetic run in fifty ended in another state."}, "notes": ["The moments are spins alone, and a site's is that within a sphere whose radius is about 0.4 of its atom's shortest bond.", "In our tests on five chlorides and bromides, the gap in r²SCAN with a U was up to 1.5 eV too narrow. We have tested no fluoride, whose gap may be several eV too narrow."], "caution": "Some of these results are doubtful; see the notes after them.", "values": {"magnetic_order": "antiferromagnetic", "kind_of_order_is_decided_in_this_method": true, "net_moment_μB_per_formula_unit": 0.0, "site_moments_μB": {"Ni": [1.74, -1.74]}, "list_of_orders": [{"order": "the ground state's order (spins opposed in all of the Ni–Ni pairs at 3.57 Å, all at 6.30 Å and none at 7.41 Å)", "energy_meV_per_magnetic_atom": -6.3}, {"order": "spins opposed in all of the Ni–Ni pairs at 3.57 Å, half at 6.30 Å and all at 7.41 Å", "energy_meV_per_magnetic_atom": -5.8}, {"order": "spins opposed in all of the Ni–Ni pairs at 3.57 Å, none at 6.30 Å and none at 7.41 Å", "energy_meV_per_magnetic_atom": -5.3}, {"order": "spins opposed in half of the Ni–Ni pairs at 3.57 Å, half at 6.30 Å and all at 7.41 Å", "energy_meV_per_magnetic_atom": -3.2}, {"order": "parallel spins", "energy_meV_per_magnetic_atom": 0}]}, "structure": {"cell": {"a": 7.131, "b": 10.194, "c": 7.409}, "sites": [["Na", "4a", 0, 0, 0], ["Na", "4c", 0.25, 0.25, 0.25], ["Ni", "4d", 0.25, 0.25, 0.75], ["Ga", "4b", 0, 0, 0.5], ["F", "4e", 0, 0.25, 0.8609], ["F", "8h", 0, 0.0881, 0.2721], ["F", "16j", 0.196, 0.115, 0.563]], "relaxed_in": "r²SCAN+U (U = 2.4 eV on Ni)", "starting_structure": "a calculated one from the Materials Project"}, "ground_state": {"method": "r²SCAN+U", "program": "dft", "energy_above_hull_meV_per_atom": 3}, "notes_on_the_results": {"notes": ["By their coarse meshes of k-points, the list's energies can be several meV off.", "Spins are opposed in all of the Ni–Ni pairs at 3.57 Å. The spins form alternating (110) layers, 2.9 Å apart.", "This is the lowest state found from nine collinear starts. The list's distances and energies, per Ni, are from rougher runs with fewer k-points, on the structure relaxed from parallel spins. With the full k-points, and relaxed only where that promised a gain, this state lies 6.3 meV per Ni below parallel spins. Relaxing this order promised next to no gain, so its structure is the one to which the parallel start relaxed. The list leaves out further states, from −3.2 up."]}}